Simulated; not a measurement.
{"formula": "Ta6O13(TeO3)2", "space_group": "P6_3/m", "property": "point defect", "of": {"defect": "interstitial H"}, "method": {"name": "r²SCAN+rVV10 supercell at one k-point, searched from several starting structures in PBEsol, corrected for its size, and set against HSE06's band edges", "program": "VASP 6.6.1, with our DFT code for the band edges and the permittivity, and pydefect 0.10.1 for the correction", "known_error": "Hydrogen's levels were 0.07 eV from measured ones on average in eight semiconductors, though in wide gaps it came out deep where a shallow state is also seen; formation energies were 0.5 eV off for Schottky and Frenkel pairs, nearly all in halides, and a like calculation of neutral oxygen vacancies was 0.8 eV off."}, "notes": ["Charges from +1 to −1 were calculated, in a supercell of 162 atoms whose images lie 10.8 Å apart. There, at one mean-value k-point, away from Γ, VASP relaxed eleven defect structures with PBEsol, and then, with r²SCAN+rVV10, the best at each charge that the defect held. A relaxation stops, often at its first step in the second functional, once it is predicted to gain under 4 meV more in the first or 8 meV in the second, and that gain is counted. One that runs out of steps may have up to 50 meV left. The size correction (after Kumagai and Oba) uses a static permittivity of 25 to 31 by axis.", "Only its likeliest places were calculated, so a lower one may have been missed. Only the nearest neighbours are listed, so longer bonds may be left out. In such a compound of Ta, HSE06's gap may be too wide as well as too narrow, and the levels' depths err with it. The edges' error also passes into the formation energies of charged states, and of those with a shallow or localised carrier.", "The remaining notes are on the crystal's structure and ground state.", "In a wide-gap oxide of Ti, V, Nb, Ta, Mo or W, the gap in r²SCAN+rVV10 is typically 0 to 15% below the measured edge of absorption, by our tests."], "caution": "Some of these results are doubtful; see the notes after them.", "values": {"host_band_gap_eV": 4.33, "stable_charges": [1, -1], "further_charges_may_be_stable": true, "transition_levels": [{"charges": "+1/-1", "above_valence_band_eV": 3.55, "below_conduction_band_eV": 0.78}], "formation_energy_with_fermi_level_at_valence_band_top_eV": {"+1": -1.95, "-1": 5.16}, "formation_energy_with_fermi_level_in_mid_gap_eV": 0.22, "growth_for_these_energies": {"favours_the_defect": "most", "chemical_potentials_from_elements_at_0_K_eV": {"H": -0.73}, "in_equilibrium_with": ["elemental Te", "solid Ta₂O₅ (structure by analogy)", "solid H₂O from the Materials Project"]}}, "structure": {"cell": {"a": 6.228, "c": 20.575}, "sites": [["Ta", "12i", 0.0015, 0.3615, 0.1588], ["Te", "4f", "1/3", "2/3", 0.5123], ["O", "4f", "1/3", "2/3", 0.1384], ["O", "4f", "1/3", "2/3", 0.6672], ["O", "6h", 0.036, 0.415, 0.25], ["O", "12i", 0.0007, 0.7536, 0.1567], ["O", "12i", 0.057, 0.6324, 0.561]], "relaxed_in": "r²SCAN+rVV10", "starting_structure": "a guess, made by putting other elements into another crystal's structure, and relaxing or resizing it with learned potentials"}, "ground_state": {"method": "r²SCAN+rVV10", "program": "our DFT code", "energy_above_hull_meV_per_atom": 0, "magnetic_order": "none"}, "notes_on_the_results": {"notes": ["Aligned by the mean electrostatic potential, HSE06's valence-band top lies 0.56 eV below r²SCAN+rVV10's, and its conduction-band bottom 0.33 eV above r²SCAN+rVV10's, whose gap is 3.44 eV with the supercell's settings. These values leave out spin–orbit coupling, which narrows the ground state's gap by 0.05 eV. Unless it is said below, a deep level stays put while those edges move, so its depth changes by that edge's shift.", "The level (+1/−1) is where those two charges cross, but the charge 0 may be stable between them, since the search for a trapped electron found only one that has at most a quarter of its orbital on any one atom, and whose depth this method can't give. The charge of −1 may not be stable at all, since the state at a charge of 0 may lie lower.", "At a charge of +1, it has 1 O at 0.99 Å. At a charge of −1, it has 1 Te at 1.69 Å.", "From H₂ gas at 1000 K and 1 bar, whatever else that would form, H⁺ costs −1.97 eV with the Fermi level at the valence-band top.", "These further numbers aren't settled. At a charge of 0 the search for a trapped electron found one that is bound by 0.37 eV, but only 15% of it lies on its leading atom. The distortion that traps the electron costs 0.32 eV, so that its light would peak at 3.65 eV.", "H₂ and O₂ are taken as no richer than at 1000 K and 1 bar, and all else is at 0 K. Steam and hydrogen's other gaseous compounds are counted only as solids at 0 K, so in a crystal that hydrogen reduces easily the true formation energy is higher. With the Fermi level less than 1.95 eV above the valence-band top its energy is below zero, so it would form until it had pushed the Fermi level back."]}, "run_times": {"this_property": ["Our DFT code, r²SCAN single point, 2 runs (54 atoms): 13 s (32 k-points) and 17 s (72 k-points) on 16 vCPUs.", "Our DFT code, r²SCAN single point with band energies, 4 runs (54 atoms): from 15 s (50 k-points, bands at 4 k-points) to 25 s (32 k-points, bands at 25 k-points) on 16 vCPUs (AMD EPYC), summing to 86 s.", "Our DFT code, HSE06 single point with band energies (54 atoms, 9 k-points, bands at 3 k-points): 2.7 min on 32 vCPUs (AMD EPYC).", "Our DFT code, r²SCAN DFPT Γ-point phonons, permittivity and Born charges with their ground state (54 atoms, 32 k-points, further k-points of its own for the field's response): 5.2 min on 16 vCPUs (AMD EPYC).", "pydefect, finite-size charge corrections, 18 runs: 2 to 7 s each on 4 vCPUs, summing to 58 s.", "Its runs, timed or not, include those on the perfect crystal, and any on an element, but not those behind its hull of competing phases."]}}